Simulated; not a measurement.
{"formula": "Bi2S3", "space_group": "Pnma", "property": "the elastic constants, and the bulk, shear and Young's moduli", "method": {"name": "small strains, starting from the crystal as relaxed in r²SCAN+D3", "program": "our DFT code", "run_in": "r²SCAN+D3", "as_run": ["Our DFT code strained the relaxed crystal, in r²SCAN+D3."], "by_quantity": ["bulk modulus: r²SCAN+D3, Hill's mean"], "in_general": "The cell is strained slightly along each independent direction, its atoms are relaxed, and the elastic constants are read from the stresses, in the ground state's own method and magnetic order. The moduli are Hill's means for a dense polycrystal at 0 K. They say how a perfect crystal gives at first, and nothing of when it yields or breaks. Our DFT code, VASP or ABINIT gives the forces and stresses, and our own scripts fit the constants to them. Outside our DFT code they also relax the atoms, and they correct VASP's stress for its cutoff."}, "notes": ["Our DFT code strained the relaxed crystal, in r²SCAN+D3."], "caution": "Some of these results are doubtful; see the notes after them.", "values": {"bulk_modulus_in_GPa": 35, "shear_modulus_in_GPa": 19, "Young's_modulus_in_GPa": 48}, "structure": {"cell": {"a": 11.359, "b": 3.984, "c": 11.071}, "sites": [["Bi", "4c", 0.0137, 0.25, 0.1743], ["Bi", "4c", 0.3395, 0.25, 0.9672], ["S", "4c", 0.049, 0.25, 0.6285], ["S", "4c", 0.214, 0.25, 0.3069], ["S", "4c", 0.3785, 0.25, 0.5572]], "relaxed_in": "r²SCAN+D3", "starting_structure": "a measured one from the Crystallography Open Database"}, "notes_on_the_results": {"notes": ["Elastic constants in GPa (atoms relaxed under strains of about 1%, x along a and y in the plane of a and b): C₁₁ = 42.3, C₁₂ = 21.7, C₁₃ = 18.1, C₂₂ = 94.1, C₂₃ = 27.9, C₃₃ = 67.9, C₄₄ = 33.8, C₅₅ = 23.7, C₆₆ = 6.7.", "A polycrystal, by Hill's mean: bulk modulus 35.4 GPa, shear modulus 18.8 GPa, Young's modulus 47.8 GPa, Poisson's ratio 0.27. The crystal is so anisotropic that the mean is only a rough guide, since Reuss's and Voigt's bounds put the shear modulus between 15.6 and 21.9 GPa."]}, "run_times": {"this_calculation": ["Our DFT code, r²SCAN+D3 relaxation in a fixed cell for the elastic constants, 7 runs (20 atoms, 40 k-points): from 23 s (5 steps) to 67 s (7 steps) on 16 vCPUs, summing to 5.5 min."]}}